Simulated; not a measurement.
{"formula": "LiVO2", "space_group": "R-3m", "property": "relaxed structure and ground state", "method": {"name": "rev-vdW-DF2", "program": "VASP 6.6.1", "in_general": "The crystal is relaxed with density functional theory in VASP, a plane-wave PAW code, using rev-vdW-DF2, a nonlocal van der Waals functional, with spin. DFT starts from a learned potential's guess (PET-MAD or PET-OMat) where that lies near the starting structure, and from the starting structure too where the guess goes far. A few collinear magnetic orders are tried wherever a moment survives, and the relaxation keeps the starting symmetry unless such an order lowers it. All this is at 0 K, for perfectly ordered crystals, without zero-point energy, spin–orbit coupling or a Hubbard U. VASP gives the energies, forces and stresses, and our own optimiser moves the atoms and the cell, with the stress corrected for the finite cutoff.", "caveats": ["This functional's exchange is a GGA's, which makes a magnetic insulator's gap far too narrow, or closes it. In our test rev-vdW-DF2 gave NiCl₂ 1.0 eV, where HSE06 gave 4.2.", "The ground state's runs didn't search the filling of the open d or f shell, so a state of lower energy, perhaps with a gap, may have been missed."]}, "notes": ["This functional's exchange is a GGA's, which makes a magnetic insulator's gap far too narrow, or closes it. In our test rev-vdW-DF2 gave NiCl₂ 1.0 eV, where HSE06 gave 4.2."], "caution": "Some of these results are doubtful; see the notes after them.", "values": {"volume_Å3_per_atom": 8.6, "density_g_per_cm3": 4.34, "formation_energy_eV_per_atom": -2.41, "band_gap_eV": 0.0, "magnetic_order": "antiferromagnetic", "net_spin_moment_μB_per_formula_unit": 0.0, "largest_atomic_spin_moment_μB": 1.16}, "structure": {"cell": {"a": 2.839, "c": 14.782}, "sites": [["Li", "3a", 0, 0, 0], ["V", "3b", 0, 0, 0.5], ["O", "6c", 0, 0, 0.2459]], "relaxed_in": "rev-vdW-DF2", "starting_structure": "a calculated one from the Materials Project", "before_relaxation": {"space_group": "R-3m", "cell": {"a": 2.888, "c": 14.577}, "sites": [["Li", "3a", 0, 0, 0], ["V", "3b", 0, 0, 0.5], ["O", "6c", 0, 0, 0.2451]]}}, "notes_on_the_results": {"notes": ["Relaxed LiVO₂: space group R-3m, 4 atoms in the primitive cell, 8.60 Å³ per atom, 4.34 g/cm³", "Neighbours: Li has 6 O at 2.09 Å [LiO₆ octahedron, angles 86 to 94°]. V has 6 O at 2.01 Å [VO₆ octahedron]. O has 3 V at 2.01 Å and 3 Li at 2.09 Å. The shortest Li–Li distance is 2.84 Å, V–V 2.84 Å and Li–V 2.96 Å.", "Formation energy: −2.410 eV per atom, from bcc Li (space group Im-3m), bcc V (space group Im-3m) and O₂ molecules.", "Magnetism: antiferromagnetic, with no net moment. Spins are opposed in 2/3 of the V–V pairs at 2.84 Å. The spins form (110) layers 1.4 Å apart, two up and two down. The moments within atomic spheres, whose radii are about 0.4 of each atom's shortest bond and so grow with it, are V ±1.16 μB.", "This is the lowest state found from 12 collinear starts. On one structure close to the final one, rougher runs with fewer k-points give the states these energies in meV per V, by the share of V–V pairs that are opposed: this order (2/3 at 2.84 Å, 1/3 at 4.92 Å and 1/3 at 5.19 Å), −83; 2/3 at 2.84 Å, 2/3 at 4.92 Å and 1/3 at 5.19 Å, −78; 2/3 at 2.84 Å, 2/3 at 4.92 Å and 2/3 at 5.19 Å, −78; none at 2.84 Å, none at 4.92 Å and all at 5.19 Å (0.9 μB on V), −1.1; parallel (0.9 μB on V), 0. With each relaxed and with the full k-points, this state lies 75 meV per V below the state without moments.", "By our own fit to the orders' energies, the V–V pairs at 2.84 Å favour opposed spins, yet this order has 1/3 of them parallel. So a non-collinear order, which this search leaves out, may be lower on the undistorted crystal, although this order's distortion can make up for that.", "This order strains the crystal by up to 1.1% and shifts atoms by up to 0.05 Å, which is averaged out in the structure above. Before that averaging, V has 6 O (2 at 1.98, 2 at 2.02 and 2 at 2.05 Å).", "Band gap (rev-vdW-DF2): none, so it is a metal. The density of states at the Fermi level, averaged over about 0.1 eV, is 0.36 per eV per atom."], "on_the_method": {"caveats": ["By our own fit to the orders' energies, the V–V pairs at 2.84 Å favour opposed spins, yet this order has 1/3 of them parallel. So a non-collinear order, which this search leaves out, may be lower on the undistorted crystal, although this order's distortion can make up for that."]}}, "run_times": {"this_calculation": ["VASP, rev-vdW-DF2 single point, 16 runs: from 17 s (4 atoms, 400 k-points, light settings) to 17 min (8 atoms, 2,400 k-points, spin-polarised) on 16 vCPUs, summing to 42 min.", "VASP, rev-vdW-DF2 single point, 4 runs (16 atoms, spin-polarised): from 63 s (100 k-points, light settings) to 13 min (1,200 k-points) on 32 vCPUs, summing to 20 min.", "The learned potential PET-OMat, finite-difference Hessian to precondition DFT's relaxation, 14 runs: from 10 s to 18 s (both of those: 16 atoms) on 4 vCPUs (AMD EPYC), summing to 3.1 min.", "VASP, rev-vdW-DF2 relaxation, 11 runs (spin-polarised): from 77 s (4 atoms, 578 k-points, 3 steps) to 31 min (8 atoms, 2,400 k-points, 3 steps) on 16 vCPUs, summing to 1.7 h.", "VASP, rev-vdW-DF2 relaxation, 3 runs (16 atoms, spin-polarised): from 8.7 min (144 k-points, 5 steps) to 29 min (1,200 k-points, 3 steps) on 32 vCPUs, summing to 48 min.", "VASP, rev-vdW-DF2 single point with band energies (16 atoms, 360 k-points, bands at 282 k-points, spin-polarised): 10 min on 32 vCPUs (AMD EPYC).", "Together these used 81 vCPU-hours."]}}